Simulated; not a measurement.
{"formula": "CrPt5", "space_group": "Cmmm", "property": "relaxed structure and formation energy", "method": {"name": "r²SCAN", "program": "our DFT code", "known_error": "On magnetic metals in our tests, it missed measured formation enthalpies by 0.08 eV per atom and volumes by 2% on average. Its competing phases and elements may have used any of our builds. Put on one zero, their energies agreed within 0.13 meV per atom in nine of ten, but about one magnetic run in fifty ended in another state."}, "notes": ["A learned potential took the relaxation's first steps, and DFT finished it. No distortion of lower symmetry was looked for, except any that an order of spins or orbitals brings, so the crystal may be unstable against one.", "The values with spin–orbit coupling rest on a further run, with no atom moved and the spins started along c. All the others leave it out. In our tests on six compounds, our DFT code and VASP differed by 0.01 eV per atom on average in the coupling's effect on the formation energy.", "The hull is built from a list of measured and predicted phases of these elements, in the same method. Most of those were relaxed by a learned potential and then loosely by DFT, which in a few left the potential's cell as it was.", "In our tests the cohesive energies of 22 transition metals missed by 0.4 eV per atom on average, and a compound carries its elements' errors in proportion.", "The states at the Fermi level are averaged over about 0.1 eV.", "A label such as Pt1 counts that element's sites, in the structure's order.", "The formation energy is relative to antiferromagnetic bcc Cr and fcc Pt.", "Our list of phases has no other structure of this formula, so none was compared.", "r²SCAN puts the magnetic metals Cr, Fe and Co too low in energy beside many of their compounds, so one that has been made can seem unstable, most of all where that element is among its competing phases. In our tests, the formation energies of CoSb, Co₂P, Zr₂Co, HfCo₂, FeGe, FeSi and Cr₃Si lay about 0.1 to 0.2 eV per atom above measured ones, but those of Pt's alloys with Cr or Fe (CrPt₃, FePt, FePt₃ and Fe₃Pt) lay about as far below.", "r²SCAN can give a metal moments that are too large, or that the real one lacks, and can choose the wrong order."], "values": {"formation_energy_eV_per_atom": -0.24, "energy_above_hull_meV_per_atom": 0, "cohesive_energy_eV_per_atom": 5.55, "band_gap_eV": 0.0, "states_at_fermi_level_per_eV_per_atom": 1.22, "unenhanced_sommerfeld_coefficient_mJ_per_K2_per_mol_of_atoms": 2.87, "density_g_per_cm3": 18.98, "volume_Å3_per_atom": 14.98, "magnetic_order": "antiferromagnetic", "kind_of_order_is_decided_in_this_method": true, "net_moment_μB_per_formula_unit": 0.0, "formation_energy_with_spin_orbit_eV_per_atom": -0.226, "band_gap_with_spin_orbit_eV": 0.0, "states_at_fermi_level_with_spin_orbit_per_eV_per_atom": 1.2, "dimensions_of_bonding": 3, "is_polar": false, "nearest_neighbours_Å": {"Cr–Pt": 2.7, "Pt–Pt": 2.73}, "neighbours": {"Cr": "12 Pt (4 at 2.70, 4 at 2.76 and 4 at 2.78 Å) [cuboctahedron]", "Pt1": "8 Pt (4 at 2.73 and 4 at 2.76 Å) and 4 Cr at 2.76 Å [cuboctahedron]", "Pt2": "2 Cr at 2.70 Å and 10 Pt at 2.73 to 2.89 Å [cuboctahedron]", "Pt3": "10 Pt (6 at 2.76, 2 at 2.77 and 2 at 2.85 Å) and 2 Cr at 2.78 Å [cuboctahedron]"}, "shortest_distances_of_other_pairs_Å": {"Cr–Cr": 3.86}, "lowest_mixture_of_other_formulas": [{"formula": "CrPt8", "space_group": "I4/mmm", "share_of_atoms": 0.6, "formation_energy_eV_per_atom": -0.17, "structure_is_by_analogy": true}, {"formula": "CrPt3", "space_group": "Pm-3m", "share_of_atoms": 0.4, "formation_energy_eV_per_atom": -0.334, "structure_is_from": "the Materials Project"}], "energy_above_that_mixture_meV_per_atom": -5}, "structure": {"cell": {"a": 3.86, "b": 11.829, "c": 3.937}, "sites": [["Cr", "2a", 0, 0, 0], ["Pt", "2c", 0.5, 0, 0.5], ["Pt", "4i", 0, 0.3407, 0], ["Pt", "4j", 0, 0.1662, 0.5]], "relaxed_in": "r²SCAN", "before_relaxation": {"source": "a calculated one from the Alexandria database", "space_group": "Cmmm", "cell": {"a": 3.914, "b": 11.846, "c": 3.943}, "sites": [["Cr", "2a", 0, 0, 0], ["Pt", "2c", 0.5, 0, 0.5], ["Pt", "4i", 0, 0.3394, 0], ["Pt", "4j", 0, 0.1644, 0.5]]}}, "notes_on_the_results": {"notes": ["The relaxed crystal is itself among the listed phases, one from Alexandria."]}, "run_times": {"relaxation_and_ground_state": ["The learned potential PET-OMat, first guess at the structure, which DFT may not use (6 atoms): 8 s on 4 vCPUs (AMD EPYC).", "Our DFT code, r²SCAN single point, 12 runs: from 6 s (6 atoms, 120 k-points, spin-polarised) to 43 s (6 atoms, 972 k-points, spin-polarised) on 4 vCPUs, summing to 5.0 min.", "Our DFT code, r²SCAN single point (12 atoms, 486 k-points, spin-polarised): 20 s on 16 vCPUs (AMD EPYC).", "Our DFT code, r²SCAN relaxation (6 atoms, 400 k-points, spin-polarised, 5 steps): 12 s on 16 vCPUs (Intel Xeon 6975P-C).", "Our DFT code, r²SCAN relaxation, 2 runs (spin-polarised): 32 s (12 atoms, 200 k-points, 5 steps) and 34 s (6 atoms, 972 k-points, 4 steps) on 4 vCPUs (Intel Xeon 6975P-C).", "Our DFT code, r²SCAN relaxation (12 atoms, 486 k-points, spin-polarised, 4 steps): 4 s on one H100 GPU.", "Our DFT code, r²SCAN single point with band energies (12 atoms, 486 k-points, bands at 237 k-points, spin-polarised): 31 s on 16 vCPUs (AMD EPYC).", "Our DFT code, r²SCAN single point with density of states (12 atoms, 96 k-points, 768-point k-mesh for the density of states, spin-polarised): 22 s on 16 vCPUs (AMD EPYC).", "Our DFT code, r²SCAN+SOC single point with density of states (12 atoms, 96 k-points, 768-point k-mesh for the density of states): 17 s on one H100 GPU.", "Together these used 48 vCPU-minutes and 21 s of an H100."]}}